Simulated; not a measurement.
{"film": "amorphous InGaZnO₄ of low density (5.53 g/cm³)", "defect": "one added H", "method": "Plane-wave PAW DFT in VASP 6.6.1, with the potentials In_d, Ga_d_GW, Zn, O and H, at 450 eV, in a periodic amorphous cell of about 72 metal atoms, made self-consistent at the one k-point (¼, ¼, ¼). Each run begins with a rough one in PBEsol, which in a charged cell gives a BRMIX warning, as it starts from neutral atoms. Every run is a single point at a structure that r²SCAN relaxed in our DFT code, in a cell that a learned potential had quenched. A defect's structure is a minimum from a search about one site. It needn't be the lowest there, nor its charge the stable one. The cell has one defect for about 100 O, and a uniform background cancels any charge. Its O are matched to the perfect film's by the least movement, which also names any vacant site, and a distance from the defect is from the nearest of that site and its H. r²SCAN and LAK are meta-GGAs, and HSE06 is a screened hybrid. A hyperfine coupling, as ESR or ENDOR sees it, is between the cell's one unpaired electron and a nucleus, with the atoms at rest, scalar relativity and no spin–orbit coupling. It has an isotropic (Fermi contact) part and a dipolar one, and its principal values include both. The core's polarisation is included for O, and left out for the metals. The nuclear g-factors are 5.586 for ¹H, −0.758 for ¹⁷O, 1.231 for ¹¹⁵In, 1.344 for ⁶⁹Ga and 0.350 for ⁶⁷Zn, from PySCF's table. An atom's spin is that within its own sphere, so the atoms' spins add up to less than one, and H's small sphere holds only about 37% of a neutral H atom's. The spread is the share of the atoms over which the spin lies, by the participation ratio of their spins' sizes. The pattern's standard deviation is that in field of all the ESR lines together, resolved splittings included, from the couplings of all the cell's In, Ga and H, taken as those isotopes, over all directions, at a g of 2 and in a much greater field. It isn't one line's width, and where one nucleus gives most of it, ESR may see separate lines. In, Ga and Zn count as bonded to O within 2.65, 2.35 and 2.5 Å, and to H within 2.45, 2.2 and 2.25, and H to O within 1.3.", "film's_making": "The film is modelled by 8 cubic, periodic and stoichiometric cells of 168 atoms, with no surface and no hydrogen of their own. A learned potential cooled each from a melt, at 10 K/ps from 1,900 to 700 K, in a swollen box that it then released, which left it less dense, with wider voids. r²SCAN relaxed the cells to zero pressure, though a cube keeps a shear stress of about 1 GPa, and aged them: it put a vacancy (neutral, and +2) or a proton at each O, or a hydride beside each metal atom, relaxed, undid that and relaxed again, and kept any form that was over 0.04 eV lower with no O–O or metal–metal bond. A wider search can still find lower ones. A sputtered or ALD film isn't made so, and its structure may differ.", "known_errors": "Such a form is almost never the stable one, and many sites have none. Of about 2,100, 99% lay over the mean of the two neighbouring charges in HSE06, and a neutral H atom by 1.7 to 3.2 eV. In eight small radicals in r²SCAN, each element's largest principal values were on average within 3% of those of PySCF with all electrons. In another, whose spin lies in a p orbital of O, r²SCAN's isotropic part there was 50% too large, and HSE06's 4%. At a Zn with spin in its d shell, the core's term that is left out can exceed the isotropic coupling. In six defects' cells in r²SCAN, four k-points moved the largest isotropic coupling by at most 3%, though in three the gap closed, so a larger cell, which wasn't tried, might not hold the electron so. LAK's and HSE06's values are at r²SCAN's structure, and would differ at their own. No second code has repeated a film.", "lab_check": "Against the largest principal values at ten nuclei, of interstitial Zn in ZnSe, H in CaF₂, muonium in MgO and the radicals ZnH, GaO and InO, HSE06's median miss was 5%, with eight within 30%, which passes our bars of 15% and three quarters. r²SCAN's was 5%, and LAK's 6%. But the only Ga and In among them, in GaO and InO, were 46 and 68% too small in HSE06, 30 and 44% in r²SCAN, and 10 and 12% in LAK. We found no measured coupling of a vacancy, or in a film.", "series": "Hyperfine couplings: added H atoms in amorphous InGaZnO₄ of low density (5.53 g/cm³)", "cell": {"name": "cell 2, site 116", "atoms_with_no_defect": "In24 Ga24 Zn24 O96", "side_Å": 12.94, "film's_density_g/cm³": 5.53}, "charge": "0", "hydrogen_is": "H on metal", "about_this_form": ["This form is a minimum in r²SCAN, but not in HSE06. Relaxing it in HSE06 in our DFT code led to another structure, with a move of 1.7 Å and a formation energy about 2.0 eV lower, whose highest electron lies in the conduction band. All values here, HSE06's included, are at r²SCAN's structure."], "electrons": "one fewer than O²⁻, OH⁻, H⁻ and H₂ need, as with a neutral H atom or a hole on O", "spin's_spread": {"r²SCAN": 0.04, "LAK": 0.04, "HSE06": 0.033}, "atom_with_the_most_spin_in_its_sphere": {"r²SCAN": "O 98", "LAK": "O 98", "HSE06": "O 98"}, "nuclei,_which_are_any_H_and_the_atoms_with_the_most_spin_or_contact_density": [{"nucleus": "¹H of atom 168", "neighbours_(and_how_many_O_each_metal_has)": "Zn at 1.79 Å (5 O), Zn at 1.82 Å (3 O); nearest O at 2.31 and 2.51 Å", "spin_in_s,_p_and_d": {"r²SCAN": "0.179 0.001 0.000", "LAK": "0.176 0.001 0.000", "HSE06": "0.206 0.000 0.000"}, "isotropic_coupling_MHz": {"HSE06": 782}, "principal_values_MHz": {"HSE06": [780, 781, 785]}}, {"nucleus": "¹⁷O of atom 98", "neighbours_(and_how_many_O_each_metal_has)": "Ga at 1.85 Å (5 O), Zn at 1.97 Å (5 O), Zn at 1.98 Å (5 O)", "from_the_defect_Å": 2.31, "in_the_perfect_film": "Ga at 1.83 Å (5 O), Zn at 1.95 Å (5 O), Zn at 1.96 Å (5 O)", "moved_from_there_Å": 0.08, "spin_in_s,_p_and_d": {"r²SCAN": "0.005 0.199 0.000", "LAK": "0.006 0.209 0.000", "HSE06": "0.006 0.222 0.000"}, "isotropic_coupling_MHz": {"HSE06": -32}, "principal_values_MHz": {"HSE06": [10, 11, -117]}}, {"nucleus": "⁶⁷Zn of atom 54", "neighbours": "O at 1.94, 1.98, 2.00, 2.20 and 2.27 Å; H at 1.79 Å; nearest metal Ga at 2.88 Å", "from_the_defect_Å": 1.79, "in_the_perfect_film": "O at 1.94, 1.96, 1.99, 2.20 and 2.23 Å; nearest metal Ga at 2.86 Å", "moved_from_there_Å": 0.14, "spin_in_s,_p_and_d": {"r²SCAN": "-0.013 -0.009 0.097", "LAK": "-0.013 -0.011 0.104", "HSE06": "-0.014 -0.009 0.080"}, "isotropic_coupling_MHz": {"HSE06": -61.7}, "principal_values_MHz": {"HSE06": [-48.9, -57.4, -78.9]}}, {"nucleus": "⁶⁷Zn of atom 64", "neighbours": "O at 1.85, 1.85 and 2.11 Å; H at 1.82 Å; nearest metal Zn at 2.92 Å", "from_the_defect_Å": 1.82, "in_the_perfect_film": "O at 1.82, 1.82 and 2.06 Å; nearest metal In at 3.04 Å", "moved_from_there_Å": 0.35, "spin_in_s,_p_and_d": {"r²SCAN": "-0.006 0.022 0.049", "LAK": "-0.007 0.020 0.050", "HSE06": "-0.006 0.025 0.042"}, "isotropic_coupling_MHz": {"HSE06": -30.7}, "principal_values_MHz": {"HSE06": [-13.9, -33.8, -44.5]}}, {"nucleus": "¹⁷O of atom 116", "neighbours_(and_how_many_O_each_metal_has)": "Zn at 1.85 Å (3 O), Ga at 1.91 Å (4 O), In at 2.21 Å (6 O), In at 2.41 Å (6 O)", "from_the_defect_Å": 2.69, "in_the_perfect_film": "Zn at 1.82 Å (3 O), Ga at 1.90 Å (4 O), In at 2.21 Å (6 O), In at 2.49 Å (6 O)", "moved_from_there_Å": 0.05, "spin_in_s,_p_and_d": {"r²SCAN": "0.002 0.055 0.000", "LAK": "0.002 0.056 0.000", "HSE06": "0.002 0.052 0.000"}, "isotropic_coupling_MHz": {"HSE06": -12.6}, "principal_values_MHz": {"HSE06": [-2.2, -2.3, -33.2]}}, {"nucleus": "⁶⁹Ga of atom 47", "neighbours": "O at 1.85, 1.86, 1.93, 2.01 and 2.18 Å; nearest metal Zn at 2.77 Å", "from_the_defect_Å": 3.26, "in_the_perfect_film": "O at 1.83, 1.86, 1.93, 2.03 and 2.18 Å; nearest metal Zn at 2.74 Å", "moved_from_there_Å": 0.05, "spin_in_s,_p_and_d": {"r²SCAN": "-0.002 -0.002 0.002", "LAK": "-0.003 -0.003 0.002", "HSE06": "-0.002 -0.002 0.002"}, "isotropic_coupling_MHz": {"HSE06": -33.7}, "principal_values_MHz": {"HSE06": [-32.0, -34.0, -34.9]}}, {"nucleus": "⁶⁷Zn of atom 49", "neighbours": "O at 1.97, 2.00, 2.02, 2.08 and 2.27 Å; nearest metal Ga at 2.77 Å", "from_the_defect_Å": 2.77, "moved_from_there_Å": 0.03, "spin_in_s,_p_and_d": {"r²SCAN": "-0.002 -0.002 0.003", "LAK": "-0.002 -0.002 0.004", "HSE06": "-0.002 -0.002 0.001"}, "isotropic_coupling_MHz": {"HSE06": -8.7}, "principal_values_MHz": {"HSE06": [-8.2, -8.7, -9.2]}}], "ESR_pattern's_standard_deviation_mT": {"whole": {"r²SCAN": 12.9, "LAK": 12.7, "HSE06": 14.4}, "without_the_nucleus_that_adds_most": {"r²SCAN": 3.6, "LAK": 3.9, "HSE06": 3.3}}, "run_times": ["r²SCAN single point with spin, and hyperfine couplings, in VASP (169 atoms): 2,722 s on 16 vCPUs (AMD EPYC).", "LAK single point with spin, and hyperfine couplings, in VASP (169 atoms): 2,815 s on 16 vCPUs (AMD EPYC).", "HSE06 single point with spin, and hyperfine couplings, in VASP (169 atoms): 3,513 s on 32 vCPUs (Intel Xeon)."]}